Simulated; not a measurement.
{"material": "amorphous SiO₂/largely crystalline HfO₂ with an oxide layer of 50% Ge and 50% La", "family": "dipole layers between amorphous silica and largely crystalline hafnia", "design": {"dopant": "Ge", "codopant": "La", "share": 50}, "added_cations_1e14_per_cm2": {"Ge": 3.63, "La": 3.63}, "method": "Learned potentials made this structure. NEP89 quenched the two films, and PET-MAD relaxed them, and then, with every mass set to 25 u, melted the middle of the stack at 5000 K, held it at 3200 K for 4.5 ps, cooled it to 1400 K in 9 ps and then to 100 K, and relaxed it. r²SCAN at 500 eV (PAW, Γ point, dipole correction) then relaxed it for up to 12 steps, towards 0.12 eV/Å. Atoms tagged 0 stayed where the potentials put them, and those tagged 2 moved as one body. The undoped stacks' and crystalline oxides' values were calculated beforehand in the DFT code, with the same PAW files. A threshold shift is the vacuum step of a blank, which is the same stack with a layer of HfO₂, less this stack's.", "check_against_measurements": "This method missed its check: for six elements, differences between mean shifts were 0.32 V off, where 0.25 was allowed and predicting no change gives 0.44. That supports a large change's direction, and not its size. The other quantities are unchecked. No measured shift was compared for Ge.", "limits": "There is no silicon channel, gate metal or fixed charge, and the layer was put at the interface by hand. The potentials have no explicit long-range electrostatics. PET-MAD's energies favour large dipoles more than r²SCAN's do, so it probably exaggerates differences between layers. The slab's free faces can set its gap. The melt's height is fixed by an assumed volume for each oxide, which the added thickness mostly repeats.", "note": "This is one small glass. Its step scatters from glass to glass by 0.6 to 1.2 V, depending on the layer, so only the mean of many is a prediction. A state's shares are as the DFT code divides it among the atoms, and another division would give other shares.", "zero_of_the_shifts": "The blank only adds HfO₂ to HfO₂, which should shift nothing, yet its vacuum step lies 0.26 ± 0.05 V from that of the stack with no layer, for an unknown cause. So the zero of these shifts is unsure by about that much, and those from the blank were mostly more negative than the measured ones.", "threshold_shift_of_all_cells_V": {"mean": -0.325, "standard_error": 0.071, "cells": 128, "mean_from_the_stack_with_no_layer": -0.06}, "r2SCAN": {"vacuum_step_hafnia_less_silica_eV": -0.398, "slab_gap_eV": 3.71, "highest_filled_state_shares": {"Si": 0.0, "O": 0.94, "Hf": 0.03, "La": 0.03, "Ge": 0.0}, "lowest_empty_state_shares": {"Si": 0.21, "O": 0.62, "Hf": 0.02, "La": 0.04, "Ge": 0.12}, "threshold_shift_V": -1.454, "largest_force_left_eV_per_angstrom": 0.25, "dopants": {"Ge": {"effective_coordination_number": 3.96, "oxygen_bond_angstrom": 1.765, "share_of_its_oxygens_on_Si": 0.38, "share_of_its_oxygens_on_Hf": 0.5}, "La": {"effective_coordination_number": 5.75, "oxygen_bond_angstrom": 2.468, "share_of_its_oxygens_on_Si": 0.39, "share_of_its_oxygens_on_Hf": 0.61}}, "Si_O_Si_bridges": 40, "oxygens_on_one_Si": 16, "O_O_bonds": 0}, "structure_from_the_learned_potentials": {"cell_angstrom": [10.5, 10.5, 29.0], "elements": "Si Si Si O O O O O Si O O O O O O O O O Si O Si O O O Si O O O O O Si O Si O O Si Si O Si Si Si O O O Si O O O Si O O Si O Si Si O O O O O O O O Si O O O Si Si O Si Si Hf O O Hf Hf O Hf O O O O O O Hf O Hf O Hf Hf O O Hf Hf O O O O Hf O O Hf O O O O Hf Hf Hf O Hf O O O O O Hf O O O O O Hf O Hf Hf O Hf O O O Hf O Hf O O O O O Hf O O O O O O O La O Ge Ge O O O O O O O O La Ge Ge La La O", "tags": "1010001100100101101101001010101101011000111101100110110100011001010110001221222122211212222212121222111211211122111121211121212211112222212111211111111111111111111111", "positions_angstrom": [[6.603, 8.417, 10.934], [5.356, 6.507, 5.76], [5.174, 2.583, 8.877], [4.18, 5.397, 5.599], [1.628, 4.806, 5.527], [1.114, 8.47, 7.694], [4.511, 2.146, 10.293], [5.359, 2.901, 14.358], [8.049, 5.33, 5.972], [6.78, 2.412, 8.424], [7.684, 9.61, 10.535], [6.089, 2.103, 5.908], [2.906, 4.525, 7.823], [9.607, 1.346, 9.976], [0.042, 10.028, 5.895], [9.895, 2.281, 14.141], [7.451, 7.254, 11.713], [6.75, 5.894, 5.166], [3.638, 5.334, 8.958], [3.393, 9.392, 13.651], [1.043, 8.726, 6.102], [5.704, 7.976, 9.625], [2.514, 9.02, 5.542], [9.442, 9.755, 8.228], [0.548, 1.822, 9.348], [4.476, 9.098, 7.446], [9.478, 0.453, 12.368], [7.927, 3.803, 6.48], [2.812, 1.976, 12.387], [8.487, 1.21, 6.677], [10.119, 4.232, 10.648], [1.939, 1.28, 9.942], [0.017, 8.71, 8.852], [0.57, 5.188, 11.581], [3.513, 2.834, 5.886], [6.292, 1.604, 13.977], [9.06, 1.985, 12.762], [0.571, 7.324, 5.441], [4.574, 1.642, 6.259], [4.758, 7.742, 8.28], [3.224, 1.358, 10.941], [9.426, 3.326, 11.854], [5.601, 8.905, 12.091], [3.69, 10.329, 11.174], [0.358, 5.767, 5.88], [0.57, 3.399, 9.661], [0.226, 9.355, 10.353], [5.62, 6.753, 7.342], [9.351, 6.058, 8.406], [2.97, 5.279, 10.408], [9.095, 5.005, 9.65], [4.083, 9.208, 5.865], [4.973, 4.272, 8.95], [2.155, 5.743, 11.726], [9.804, 0.37, 7.099], [9.692, 7.391, 9.202], [4.896, 7.964, 5.141], [0.142, 5.61, 7.501], [4.504, 1.344, 7.864], [7.469, 2.059, 12.954], [2.148, 5.261, 17.776], [0.369, 1.413, 7.804], [4.37, 0.25, 5.441], [1.79, 4.029, 16.805], [9.456, 5.36, 5.145], [2.1, 7.273, 12.082], [3.315, 7.041, 8.446], [2.944, 5.465, 14.506], [4.423, 9.882, 12.56], [8.207, 6.273, 7.292], [3.06, 4.377, 6.2], [7.349, 2.369, 6.888], [7.559, 4.366, 19.982], [9.857, 5.132, 23.803], [6.36, 7.939, 23.858], [8.171, 0.323, 19.588], [1.11, 9.09, 23.428], [9.859, 10.382, 23.804], [8.107, 3.84, 23.432], [7.819, 7.889, 17.243], [1.109, 7.62, 22.037], [1.107, 5.096, 21.845], [2.857, 5.133, 23.799], [0.244, 4.265, 16.27], [9.459, 9.098, 19.548], [2.859, 1.257, 22.329], [1.208, 7.599, 18.794], [8.11, 9.089, 23.432], [6.355, 2.69, 23.859], [6.358, 1.253, 22.334], [1.108, 3.84, 23.427], [8.106, 2.369, 22.046], [5.774, 3.737, 19.871], [2.859, 6.507, 22.329], [9.118, 3.577, 17.461], [4.617, 10.346, 21.846], [1.645, 0.894, 15.198], [2.859, 7.943, 23.854], [4.614, 5.097, 21.847], [4.609, 3.84, 23.429], [2.673, 1.034, 20.301], [4.484, 0.356, 18.164], [1.078, 5.544, 19.65], [8.109, 7.62, 22.043], [7.792, 5.718, 14.22], [9.769, 6.411, 20.219], [8.108, 5.093, 21.849], [1.357, 2.215, 19.399], [3.463, 2.214, 14.269], [2.836, 0.216, 16.984], [4.611, 7.621, 22.041], [9.856, 1.254, 22.332], [2.572, 3.783, 19.858], [9.828, 1.77, 16.909], [1.251, 0.239, 18.286], [7.552, 3.697, 16.287], [8.108, 10.344, 21.849], [4.984, 9.934, 19.843], [6.358, 5.13, 23.806], [7.606, 0.172, 17.699], [6.671, 6.304, 20.179], [9.722, 7.364, 13.474], [1.107, 10.346, 21.845], [7.904, 9.56, 16.043], [9.862, 7.942, 23.855], [8.108, 7.457, 19.212], [4.612, 9.09, 23.43], [1.106, 2.369, 22.038], [0.969, 9.554, 19.823], [4.42, 6.785, 18.201], [6.319, 0.981, 20.225], [10.086, 1.079, 20.185], [6.36, 6.504, 22.333], [4.609, 2.371, 22.04], [9.858, 6.505, 22.331], [6.359, 10.38, 23.808], [2.86, 10.383, 23.798], [8.063, 2.603, 18.926], [2.856, 2.693, 23.853], [8.171, 5.348, 18.323], [4.207, 4.89, 19.33], [2.882, 6.298, 20.251], [9.859, 2.692, 23.856], [3.122, 8.984, 19.629], [6.748, 8.994, 19.667], [6.911, 0.779, 15.22], [2.068, 2.565, 17.464], [2.665, 3.95, 15.328], [10.014, 5.058, 14.099], [1.574, 6.297, 14.76], [7.95, 7.291, 13.436], [9.268, 10.309, 10.731], [4.893, 4.22, 17.5], [4.336, 6.039, 14.929], [7.202, 8.452, 14.5], [2.802, 4.864, 12.973], [0.021, 3.85, 19.115], [2.829, 8.752, 16.822], [4.106, 1.179, 15.783], [9.747, 9.98, 15.33], [6.185, 5.777, 16.281], [10.416, 1.112, 15.452], [2.954, 7.726, 18.315], [1.357, 8.496, 13.869], [5.97, 2.145, 17.318], [5.126, 0.754, 13.184]]}, "structure_after_r2SCAN": {"cell_angstrom": [10.5, 10.5, 29.0], "elements": "Si Si Si O O O O O Si O O O O O O O O O Si O Si O O O Si O O O O O Si O Si O O Si Si O Si Si Si O O O Si O O O Si O O Si O Si Si O O O O O O O O Si O O O Si Si O Si Si Hf O O Hf Hf O Hf O O O O O O Hf O Hf O Hf Hf O O Hf Hf O O O O Hf O O Hf O O O O Hf Hf Hf O Hf O O O O O Hf O O O O O Hf O Hf Hf O Hf O O O Hf O Hf O O O O O Hf O O O O O O O La O Ge Ge O O O O O O O O La Ge Ge La La O", "tags": "1010001100100101101101001010101101011000111101100110110100011001010110001221222122211212222212121222111211211122111121211121212211112222212111211111111111111111111111", "positions_angstrom": [[6.57, 8.553, 10.879], [5.356, 6.507, 5.76], [5.178, 2.566, 8.884], [4.18, 5.397, 5.599], [1.628, 4.806, 5.527], [1.114, 8.47, 7.694], [4.534, 2.085, 10.289], [5.49, 3.203, 13.981], [8.049, 5.33, 5.972], [6.78, 2.412, 8.424], [7.708, 9.694, 10.482], [6.089, 2.103, 5.908], [2.906, 4.525, 7.823], [9.605, 1.394, 9.952], [0.042, 10.028, 5.895], [9.739, 2.356, 14.138], [7.342, 7.349, 11.643], [6.75, 5.894, 5.166], [3.65, 5.33, 8.95], [3.49, 9.411, 13.754], [1.043, 8.726, 6.102], [5.696, 8.044, 9.587], [2.514, 9.02, 5.542], [9.442, 9.755, 8.228], [0.542, 1.869, 9.324], [4.476, 9.098, 7.446], [9.606, 0.51, 12.336], [7.927, 3.803, 6.48], [2.694, 2.245, 12.239], [8.487, 1.21, 6.677], [10.138, 4.274, 10.613], [1.952, 1.328, 9.843], [0.017, 8.71, 8.852], [0.578, 5.284, 11.493], [3.513, 2.834, 5.886], [6.251, 1.764, 13.76], [9.07, 2.027, 12.698], [0.571, 7.324, 5.441], [4.574, 1.642, 6.259], [4.758, 7.742, 8.28], [3.16, 1.432, 10.919], [9.47, 3.386, 11.826], [5.575, 9.169, 11.962], [3.426, 10.392, 11.306], [0.358, 5.767, 5.88], [0.583, 3.448, 9.618], [0.238, 9.38, 10.335], [5.62, 6.753, 7.342], [9.351, 6.058, 8.406], [2.992, 5.297, 10.393], [9.072, 5.004, 9.63], [4.083, 9.208, 5.865], [4.968, 4.25, 8.947], [2.151, 5.87, 11.647], [9.804, 0.37, 7.099], [9.701, 7.389, 9.201], [4.896, 7.964, 5.141], [0.142, 5.61, 7.501], [4.504, 1.344, 7.864], [7.464, 1.98, 12.695], [1.978, 5.483, 17.569], [0.369, 1.413, 7.804], [4.37, 0.25, 5.441], [1.658, 4.23, 16.622], [9.456, 5.36, 5.145], [2.085, 7.404, 11.945], [3.315, 7.041, 8.446], [2.867, 5.771, 14.429], [4.364, 10.011, 12.587], [8.207, 6.273, 7.292], [3.06, 4.377, 6.2], [7.349, 2.369, 6.888], [7.396, 4.532, 19.764], [9.693, 5.307, 23.561], [6.196, 8.114, 23.617], [8.027, 0.497, 19.375], [0.946, 9.265, 23.186], [9.695, 10.557, 23.562], [7.943, 4.015, 23.19], [7.548, 8.017, 17.07], [0.945, 7.796, 21.795], [0.943, 5.271, 21.603], [2.693, 5.308, 23.557], [0.108, 4.433, 16.08], [9.288, 9.28, 19.288], [2.695, 1.432, 22.087], [1.04, 7.802, 18.55], [7.946, 9.264, 23.19], [6.191, 2.865, 23.618], [6.194, 1.428, 22.092], [0.944, 4.016, 23.185], [7.942, 2.544, 21.804], [5.615, 3.883, 19.592], [2.695, 6.682, 22.087], [8.976, 3.727, 17.272], [4.453, 10.521, 21.604], [1.331, 0.675, 15.03], [2.695, 8.118, 23.612], [4.45, 5.272, 21.605], [4.445, 4.015, 23.187], [2.528, 1.217, 20.053], [4.36, 0.469, 17.84], [0.916, 5.748, 19.419], [7.945, 7.794, 21.801], [7.785, 5.875, 14.122], [9.598, 6.598, 19.986], [7.944, 5.268, 21.607], [1.213, 2.4, 19.155], [3.585, 2.791, 13.957], [2.683, 0.436, 16.657], [4.447, 7.796, 21.799], [9.692, 1.429, 22.09], [2.445, 3.973, 19.592], [9.729, 1.904, 16.864], [1.17, 0.417, 18.03], [7.397, 3.819, 16.135], [7.944, 10.519, 21.607], [4.815, 10.116, 19.584], [6.194, 5.306, 23.564], [7.398, 0.352, 17.527], [6.468, 6.448, 19.943], [9.649, 7.58, 13.316], [0.943, 10.521, 21.603], [7.581, 9.716, 15.895], [9.698, 8.117, 23.613], [7.93, 7.641, 19.021], [4.448, 9.265, 23.188], [0.942, 2.544, 21.796], [0.819, 9.755, 19.573], [4.252, 7.017, 18.01], [6.133, 1.167, 19.96], [9.958, 1.239, 19.939], [6.196, 6.679, 22.091], [4.445, 2.546, 21.798], [9.694, 6.68, 22.089], [6.195, 10.555, 23.566], [2.696, 10.558, 23.556], [7.924, 2.778, 18.751], [2.692, 2.868, 23.611], [8.019, 5.506, 18.113], [4.067, 5.134, 19.127], [2.709, 6.496, 20.031], [9.695, 2.867, 23.614], [2.949, 9.178, 19.409], [6.568, 9.157, 19.483], [6.717, 0.95, 15.057], [1.91, 2.745, 17.218], [2.569, 4.263, 15.205], [9.97, 5.252, 13.954], [1.484, 6.573, 14.606], [7.891, 7.449, 13.334], [9.297, 10.354, 10.718], [4.72, 4.469, 17.288], [4.281, 6.317, 14.784], [7.009, 8.556, 14.332], [2.807, 5.031, 12.927], [-0.122, 4.036, 18.905], [2.667, 8.948, 16.57], [3.817, 1.686, 15.506], [9.404, 10.074, 15.261], [6.136, 5.959, 16.127], [10.199, 1.135, 15.417], [2.782, 7.954, 18.058], [1.308, 8.778, 13.72], [5.779, 2.384, 17.322], [4.998, 0.982, 13.039]]}, "run_times": ["melt and quench of 2 cells with the learned potential PET-MAD, 64 runs (166 atoms): 2,904 to 7,029 s each on 4 vCPUs (AMD EPYC, Intel Xeon).", "r²SCAN relaxation, 128 runs (166 atoms): 100 to 1,535 s each on 16 vCPUs (AMD EPYC, Intel Xeon).", "HSE06 single point, 4 runs (166 atoms): 404 to 807 s each on 16 vCPUs (AMD EPYC, Intel Xeon)."]}